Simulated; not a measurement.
{"series": "Ions by the loss of F from CrOFₙ, in the gas", "what_changes": "the number of F ligands, n", "about": "These values are gathered from the members' own records, and the series may have further members that aren't given here. A pair of members is compared in the methods that have both. The methods disagree on it if two put it in opposite orders, each by more than any stated margin, and it's otherwise too close to tell if one is within that margin. Signs are counted likewise. A percentage is null where the mean size is within the margin. Agreement between methods doesn't show that they're right.", "quantities": [{"quantity": "the threshold at 0 K of dissociative attachment, with the electron on what is lost, in eV", "methods_and_checks": ["A threshold is the least energy that an electron has to bring for the parts at rest, with no barrier or resonance calculated, and a negative one means that the step gives out energy. Single points in PySCF, in a triple-zeta basis with diffuse functions (quadruple zeta for CCSD(T)), on ωB97X-D3(BJ) structures, with a shared spin–orbit shift and, unless the value is vertical, zero-point energy. A member may never have been made. Each ion has the lowest form that any start reached. Other isomers weren't searched for, and may lie lower. Thresholds of attachment aren't checked against measurements."], "members": [{"member": "e⁻ + CrOF → CrO + F⁻", "note": "In the reference determinant of B2GP-PLYP-D3(BJ), CrOF is a mixture of spins (⟨S²⟩ is 4.19, against 3.75 for a pure quartet), which makes B2GP-PLYP-D3(BJ) less sure. In the reference determinant of B2GP-PLYP-D3(BJ), CrO is a mixture of spins (⟨S²⟩ is 6.56, against 6.00 for a pure quintet), which makes B2GP-PLYP-D3(BJ) less sure.", "ωB97M-V": 2.26, "PBE0-D3(BJ)": 2.2, "r²SCAN-D4": 2.39, "B2GP-PLYP-D3(BJ)": 2.38, "CCSD(T)": 2.49}, {"member": "e⁻ + CrOF2 → CrOF + F⁻", "note": "In the reference determinant of B2GP-PLYP-D3(BJ), CrOF2 is a mixture of spins (⟨S²⟩ is 2.41, against 2.00 for a pure triplet), which makes B2GP-PLYP-D3(BJ) less sure. In the reference determinant of B2GP-PLYP-D3(BJ), CrOF is a mixture of spins (⟨S²⟩ is 4.19, against 3.75 for a pure quartet), which makes B2GP-PLYP-D3(BJ) less sure.", "ωB97M-V": 1.53, "PBE0-D3(BJ)": 1.57, "r²SCAN-D4": 1.85, "B2GP-PLYP-D3(BJ)": 1.61, "CCSD(T)": 1.72}, {"member": "e⁻ + CrOF3 → CrOF2 + F⁻", "note": "In the reference determinant of B2GP-PLYP-D3(BJ), CrOF3 is a mixture of spins (⟨S²⟩ is 1.35, against 0.75 for a pure doublet), which makes B2GP-PLYP-D3(BJ) less sure. In the reference determinant of B2GP-PLYP-D3(BJ), CrOF2 is a mixture of spins (⟨S²⟩ is 2.41, against 2.00 for a pure triplet), which makes B2GP-PLYP-D3(BJ) less sure.", "ωB97M-V": 0.07, "PBE0-D3(BJ)": 0.2, "r²SCAN-D4": 0.81, "B2GP-PLYP-D3(BJ)": -0.43, "CCSD(T)": 0.32}, {"member": "e⁻ + CrOF4 → CrOF3 + F⁻", "note": "ωB97M-V is 0.49 eV from CCSD(T) for this value, so the main value is unsure. CCSD(T) is unsure, since its triples move it by 1.06 eV for this value. Its own record has more doubts.", "ωB97M-V": -1.98, "PBE0-D3(BJ)": -1.72, "r²SCAN-D4": -0.89, "B2GP-PLYP-D3(BJ)": 0.69, "CCSD(T)": -1.49}], "agreement": {"margin": 0.05, "all methods": {"on_each_member's_sign": {"agree": 2, "disagree": 2}, "on_each_pair's_order": {"agree": 5, "disagree": 1}}, "PBE0-D3(BJ) against ωB97M-V": {"on_each_member's_sign": {"agree": 4, "disagree": 0}, "on_each_pair's_order": {"agree": 6, "disagree": 0}, "mean_difference": 0.0925, "mean_absolute_difference_as_percent_of_the_mean_size": 8.4, "mean_absolute_difference_in_changes_between_members_as_percent_of_their_mean_size": 7.4}, "r²SCAN-D4 against ωB97M-V": {"on_each_member's_sign": {"agree": 4, "disagree": 0}, "on_each_pair's_order": {"agree": 6, "disagree": 0}, "mean_difference": 0.57, "mean_absolute_difference_as_percent_of_the_mean_size": 39.0, "mean_absolute_difference_in_changes_between_members_as_percent_of_their_mean_size": 23.3}, "B2GP-PLYP-D3(BJ) against ωB97M-V": {"on_each_member's_sign": {"agree": 2, "disagree": 2}, "on_each_pair's_order": {"agree": 5, "disagree": 1}, "mean_difference": 0.593, "mean_absolute_difference_as_percent_of_the_mean_size": 57.7, "mean_absolute_difference_in_changes_between_members_as_percent_of_their_mean_size": 67.3}, "CCSD(T) against ωB97M-V": {"on_each_member's_sign": {"agree": 4, "disagree": 0}, "on_each_pair's_order": {"agree": 6, "disagree": 0}, "mean_difference": 0.29, "mean_absolute_difference_as_percent_of_the_mean_size": 19.9, "mean_absolute_difference_in_changes_between_members_as_percent_of_their_mean_size": 6.5}}}, {"quantity": "the threshold at 0 K of dissociative ionisation, in eV", "methods_and_checks": ["A threshold is the least energy that an electron has to bring for the parts at rest, with no barrier or resonance calculated, and a negative one means that the step gives out energy. Single points in PySCF, in a triple-zeta basis with diffuse functions (quadruple zeta for CCSD(T)), on ωB97X-D3(BJ) structures, with a shared spin–orbit shift and, unless the value is vertical, zero-point energy. A member may never have been made. Each ion has the lowest form that any start reached. Other isomers weren't searched for, and may lie lower. The check that follows covers only the members that are marked as within it. On 16 measured thresholds of dissociative ionisation (of halomethanes, three hydrides and three carbonyls), ωB97M-V is off by a mean of 0.25 eV (2.1%), which passes the limit of 3% that was set beforehand, as do its trends."], "members": [{"member": "e⁻ + CrOF → CrO⁺ + F + 2 e⁻", "note": "In the reference determinant of B2GP-PLYP-D3(BJ), CrOF is a mixture of spins (⟨S²⟩ is 4.19, against 3.75 for a pure quartet), which makes B2GP-PLYP-D3(BJ) less sure. In the reference determinant of CCSD(T), CrO⁺ is a mixture of spins (⟨S²⟩ is 4.21, against 3.75 for a pure quartet), which makes CCSD(T) and B2GP-PLYP-D3(BJ) less sure.", "ωB97M-V": 13.61, "PBE0-D3(BJ)": 13.66, "r²SCAN-D4": 14.09, "B2GP-PLYP-D3(BJ)": 13.96, "CCSD(T)": 13.95}, {"member": "e⁻ + CrOF2 → CrOF⁺ + F + 2 e⁻", "note": "In the reference determinant of B2GP-PLYP-D3(BJ), CrOF2 is a mixture of spins (⟨S²⟩ is 2.41, against 2.00 for a pure triplet), which makes B2GP-PLYP-D3(BJ) less sure. In the reference determinant of CCSD(T), CrOF⁺ is a mixture of spins (⟨S²⟩ is 2.27, against 2.00 for a pure triplet), which makes CCSD(T) and B2GP-PLYP-D3(BJ) less sure.", "ωB97M-V": 14.26, "PBE0-D3(BJ)": 14.23, "r²SCAN-D4": 14.5, "B2GP-PLYP-D3(BJ)": 14.48, "CCSD(T)": 14.39}, {"member": "e⁻ + CrOF3 → CrOF2⁺ + F + 2 e⁻", "note": "The double hybrid lies 1.48 eV outside the other functionals' range for this value. Either side may be wrong, as where one determinant describes a species badly. In the reference determinant of B2GP-PLYP-D3(BJ), CrOF3 is a mixture of spins (⟨S²⟩ is 1.35, against 0.75 for a pure doublet), which makes B2GP-PLYP-D3(BJ) less sure. Its own record has more doubts.", "ωB97M-V": 14.76, "PBE0-D3(BJ)": 14.71, "r²SCAN-D4": 14.84, "B2GP-PLYP-D3(BJ)": 13.23, "CCSD(T)": 14.86}, {"member": "e⁻ + CrOF4 → CrOF3⁺ + F + 2 e⁻", "ωB97M-V": 12.92, "PBE0-D3(BJ)": 12.9, "r²SCAN-D4": 13.17, "B2GP-PLYP-D3(BJ)": 12.72, "CCSD(T)": 12.87}], "agreement": {"margin": 0.05, "all methods": {"on_each_member's_sign": {"agree": 4, "disagree": 0}, "on_each_pair's_order": {"agree": 4, "disagree": 2}}, "PBE0-D3(BJ) against ωB97M-V": {"on_each_member's_sign": {"agree": 4, "disagree": 0}, "on_each_pair's_order": {"agree": 6, "disagree": 0}, "mean_difference": -0.0125, "mean_absolute_difference_as_percent_of_the_mean_size": 0.3, "mean_absolute_difference_in_changes_between_members_as_percent_of_their_mean_size": 5.0}, "r²SCAN-D4 against ωB97M-V": {"on_each_member's_sign": {"agree": 4, "disagree": 0}, "on_each_pair's_order": {"agree": 6, "disagree": 0}, "mean_difference": 0.263, "mean_absolute_difference_as_percent_of_the_mean_size": 1.9, "mean_absolute_difference_in_changes_between_members_as_percent_of_their_mean_size": 19.6}, "B2GP-PLYP-D3(BJ) against ωB97M-V": {"on_each_member's_sign": {"agree": 4, "disagree": 0}, "on_each_pair's_order": {"agree": 4, "disagree": 2}, "mean_difference": -0.29, "mean_absolute_difference_as_percent_of_the_mean_size": 4.1, "mean_absolute_difference_in_changes_between_members_as_percent_of_their_mean_size": 98.2}, "CCSD(T) against ωB97M-V": {"on_each_member's_sign": {"agree": 4, "disagree": 0}, "on_each_pair's_order": {"agree": 6, "disagree": 0}, "mean_difference": 0.13, "mean_absolute_difference_as_percent_of_the_mean_size": 1.1, "mean_absolute_difference_in_changes_between_members_as_percent_of_their_mean_size": 19.4}}}, {"quantity": "the threshold at 0 K of dissociative attachment, with the electron on what remains, in eV", "methods_and_checks": ["A threshold is the least energy that an electron has to bring for the parts at rest, with no barrier or resonance calculated, and a negative one means that the step gives out energy. Single points in PySCF, in a triple-zeta basis with diffuse functions (quadruple zeta for CCSD(T)), on ωB97X-D3(BJ) structures, with a shared spin–orbit shift and, unless the value is vertical, zero-point energy. A member may never have been made. Each ion has the lowest form that any start reached. Other isomers weren't searched for, and may lie lower. Thresholds of attachment aren't checked against measurements."], "members": [{"member": "e⁻ + CrOF → CrO⁻ + F", "note": "The methods disagree on the spin of CrO⁻: the quartet is lower in ωB97M-V, by up to 0.02 eV. The relaxed CrO⁻ is taken as the sextet in every method. In the reference determinant of B2GP-PLYP-D3(BJ), CrOF is a mixture of spins (⟨S²⟩ is 4.19, against 3.75 for a pure quartet), which makes B2GP-PLYP-D3(BJ) less sure.", "ωB97M-V": 4.43, "PBE0-D3(BJ)": 4.27, "r²SCAN-D4": 4.42, "B2GP-PLYP-D3(BJ)": 4.25, "CCSD(T)": 4.68}, {"member": "e⁻ + CrOF2 → CrOF⁻ + F", "note": "CCSD(T) is unsure, since its triples move it by 0.74 eV for this value. In the reference determinant of B2GP-PLYP-D3(BJ), CrOF2 is a mixture of spins (⟨S²⟩ is 2.41, against 2.00 for a pure triplet), which makes B2GP-PLYP-D3(BJ) less sure.", "ωB97M-V": 3.28, "PBE0-D3(BJ)": 3.22, "r²SCAN-D4": 3.66, "B2GP-PLYP-D3(BJ)": 3.14, "CCSD(T)": 3.62}, {"member": "e⁻ + CrOF3 → CrOF2⁻ + F", "note": "ωB97M-V is 0.50 eV from CCSD(T) for this value, so the main value is unsure. CCSD(T) is unsure, since its triples move it by 1.24 eV for this value. Its own record has more doubts.", "ωB97M-V": 0.95, "PBE0-D3(BJ)": 1.07, "r²SCAN-D4": 2.06, "B2GP-PLYP-D3(BJ)": 0.33, "CCSD(T)": 1.45}, {"member": "e⁻ + CrOF4 → CrOF3⁻ + F", "note": "ωB97M-V is 0.77 eV from CCSD(T) for this value, so the main value is unsure. CCSD(T) is unsure, since its triples move it by 1.95 eV for this value.", "ωB97M-V": -2.71, "PBE0-D3(BJ)": -2.37, "r²SCAN-D4": -0.96, "B2GP-PLYP-D3(BJ)": -0.8, "CCSD(T)": -1.94}], "agreement": {"margin": 0.05, "all methods": {"on_each_member's_sign": {"agree": 4, "disagree": 0}, "on_each_pair's_order": {"agree": 6, "disagree": 0}}, "PBE0-D3(BJ) against ωB97M-V": {"on_each_member's_sign": {"agree": 4, "disagree": 0}, "on_each_pair's_order": {"agree": 6, "disagree": 0}, "mean_difference": 0.06, "mean_absolute_difference_as_percent_of_the_mean_size": 6.0, "mean_absolute_difference_in_changes_between_members_as_percent_of_their_mean_size": 7.1}, "r²SCAN-D4 against ωB97M-V": {"on_each_member's_sign": {"agree": 4, "disagree": 0}, "on_each_pair's_order": {"agree": 6, "disagree": 0}, "mean_difference": 0.808, "mean_absolute_difference_as_percent_of_the_mean_size": 28.6, "mean_absolute_difference_in_changes_between_members_as_percent_of_their_mean_size": 25.3}, "B2GP-PLYP-D3(BJ) against ωB97M-V": {"on_each_member's_sign": {"agree": 4, "disagree": 0}, "on_each_pair's_order": {"agree": 6, "disagree": 0}, "mean_difference": 0.243, "mean_absolute_difference_as_percent_of_the_mean_size": 25.1, "mean_absolute_difference_in_changes_between_members_as_percent_of_their_mean_size": 32.1}, "CCSD(T) against ωB97M-V": {"on_each_member's_sign": {"agree": 4, "disagree": 0}, "on_each_pair's_order": {"agree": 6, "disagree": 0}, "mean_difference": 0.465, "mean_absolute_difference_as_percent_of_the_mean_size": 16.4, "mean_absolute_difference_in_changes_between_members_as_percent_of_their_mean_size": 7.2}}}]}